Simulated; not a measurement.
{"material": "amorphous SiO₂/largely crystalline HfO₂ with an oxide layer of 75% Ge and 25% Po", "family": "dipole layers between amorphous silica and largely crystalline hafnia", "design": {"dopant": "Po", "codopant": "Ge", "share": 75}, "added_cations_1e14_per_cm2": {"Ge": 5.44, "Po": 1.81}, "method": "Learned potentials made this structure. NEP89 quenched the two films, and PET-MAD relaxed them, and then, with every mass set to 25 u, melted the middle of the stack at 5000 K, held it at 3200 K for 4.5 ps, cooled it to 1400 K in 9 ps and then to 100 K, and relaxed it. r²SCAN at 500 eV (PAW, Γ point, dipole correction) then relaxed it for up to 12 steps, towards 0.12 eV/Å. Atoms tagged 0 stayed where the potentials put them, and those tagged 2 moved as one body. The undoped stacks' and crystalline oxides' values were calculated beforehand in the DFT code, with the same PAW files. A threshold shift is the vacuum step of a blank, which is the same stack with a layer of HfO₂, less this stack's.", "check_against_measurements": "This method missed its check: for six elements, differences between mean shifts were 0.32 V off, where 0.25 was allowed and predicting no change gives 0.44. That supports a large change's direction, and not its size. The other quantities are unchecked. No measured shift was compared for Ge. No measured shift was compared for Po.", "limits": "There is no silicon channel, gate metal or fixed charge, and the layer was put at the interface by hand. The potentials have no explicit long-range electrostatics. PET-MAD's energies favour large dipoles more than r²SCAN's do, so it probably exaggerates differences between layers. The slab's free faces can set its gap. The melt's height is fixed by an assumed volume for each oxide, which the added thickness mostly repeats.", "note": "This is one small glass. Its step scatters from glass to glass by 0.6 to 1.2 V, depending on the layer, so only the mean of many is a prediction. A state's shares are as the DFT code divides it among the atoms, and another division would give other shares.", "zero_of_the_shifts": "The blank only adds HfO₂ to HfO₂, which should shift nothing, yet its vacuum step lies 0.26 ± 0.05 V from that of the stack with no layer, for an unknown cause. So the zero of these shifts is unsure by about that much, and those from the blank were mostly more negative than the measured ones.", "threshold_shift_of_all_cells_V": {"mean": -0.609, "standard_error": 0.074, "cells": 126, "mean_from_the_stack_with_no_layer": -0.348}, "r2SCAN": {"vacuum_step_hafnia_less_silica_eV": 0.369, "slab_gap_eV": 2.516, "highest_filled_state_shares": {"O": 0.95, "Si": 0.0, "Hf": 0.03, "Ge": 0.02, "Po": 0.0}, "lowest_empty_state_shares": {"O": 0.46, "Si": 0.02, "Hf": 0.02, "Ge": 0.02, "Po": 0.48}, "threshold_shift_V": -0.823, "largest_force_left_eV_per_angstrom": 0.238, "dopants": {"Ge": {"effective_coordination_number": 3.96, "oxygen_bond_angstrom": 1.742, "share_of_its_oxygens_on_Si": 0.39, "share_of_its_oxygens_on_Hf": 0.43}, "Po": {"effective_coordination_number": 3.01, "oxygen_bond_angstrom": 2.006, "share_of_its_oxygens_on_Si": 0.33, "share_of_its_oxygens_on_Hf": 0.17}}, "Si_O_Si_bridges": 37, "oxygens_on_one_Si": 22, "O_O_bonds": 0}, "structure_from_the_learned_potentials": {"cell_angstrom": [10.5, 10.5, 30.0], "elements": "O O Si Si Si O O O Si O O Si O O Si O Si O Si Si O O O O O Si O Si O O O O Si O Si Si O O Si O O O O Si O O O O O O Si O O Si O O O O O O Si O Si O Si Si O O O Si Si O O O O O O O Hf O O Hf O Hf O Hf Hf O Hf O Hf Hf O O Hf O O O Hf O O O O O O Hf O O Hf O O Hf O O Hf O Hf O Hf O Hf Hf Hf O Hf O Hf O O O Hf O O O O O O O O O Hf O O Hf O Ge O O O O Po Ge Ge O O O Po O O O Ge O Ge O O O Ge O", "tags": "111000111001100110111010000111100000001000100111101011110011111010111000221111211121221112211211222122211221112111112111122122111212121122111112111111111111111111111111", "positions_angstrom": [[3.678, 0.176, 10.676], [8.839, 0.059, 11.503], [0.313, 6.413, 17.424], [5.177, 0.056, 7.224], [10.236, 8.836, 7.61], [8.065, 0.122, 8.923], [5.517, 8.669, 14.15], [2.222, 8.986, 9.686], [1.646, 1.702, 18.394], [1.141, 4.42, 8.004], [4.697, 5.555, 6.044], [3.613, 3.499, 10.781], [7.946, 8.966, 16.127], [2.021, 5.082, 5.639], [1.091, 3.98, 6.437], [0.41, 8.427, 11.549], [2.119, 8.726, 16.705], [6.965, 6.523, 7.187], [7.602, 10.416, 10.456], [5.979, 4.88, 10.061], [1.122, 6.642, 9.595], [5.476, 10.496, 8.787], [8.372, 6.892, 9.578], [4.266, 1.364, 6.825], [8.49, 2.088, 7.194], [3.159, 6.142, 6.169], [2.283, 10.496, 5.854], [4.993, 0.906, 10.059], [10.131, 8.587, 14.15], [2.777, 4.564, 9.911], [6.045, 6.483, 10.454], [9.384, 10.019, 6.814], [2.674, 8.983, 6.367], [4.204, 9.258, 6.945], [2.622, 1.268, 6.837], [8.585, 3.684, 6.851], [8.774, 4.814, 8.031], [2.877, 6.382, 7.756], [2.289, 0.105, 9.781], [6.706, 0.15, 6.618], [2.934, 7.616, 5.485], [1.292, 8.655, 7.199], [1.058, 0.659, 10.589], [8.154, 0.487, 7.345], [1.854, 2.555, 6.259], [6.954, 8.93, 10.624], [4.909, 4.374, 11.179], [1.442, 9.996, 16.007], [7.367, 4.156, 10.513], [9.471, 7.399, 7.417], [8.569, 3.594, 11.467], [7.084, 4.106, 6.26], [8.178, 7.218, 12.118], [1.719, 2.578, 13.275], [6.367, 0.916, 10.918], [8.176, 2.8, 12.84], [10.009, 3.853, 6.004], [5.543, 4.683, 8.407], [3.146, 7.625, 16.032], [2.276, 8.787, 13.425], [0.781, 8.12, 13.104], [4.854, 3.931, 19.445], [0.821, 8.205, 10.002], [2.164, 1.002, 8.397], [7.376, 7.383, 10.725], [2.068, 5.464, 8.82], [2.679, 2.933, 11.96], [4.344, 2.377, 9.821], [4.624, 3.665, 14.531], [8.352, 6.4, 8.05], [6.032, 5.204, 6.934], [10.206, 9.215, 9.191], [9.303, 3.325, 22.87], [1.797, 10.186, 22.251], [6.696, 1.984, 22.272], [3.852, 6.251, 13.56], [6.717, 1.022, 14.451], [2.389, 5.149, 20.676], [3.24, 8.586, 22.7], [5.512, 8.573, 17.24], [7.008, 7.214, 19.252], [6.193, 10.053, 15.621], [9.881, 8.669, 24.515], [5.742, 3.489, 21.367], [1.828, 1.591, 24.176], [3.008, 1.549, 22.513], [4.463, 10.39, 18.132], [4.904, 5.696, 21.577], [3.818, 2.428, 15.935], [4.057, 3.368, 22.666], [8.614, 1.406, 22.665], [9.982, 10.214, 20.12], [1.512, 6.158, 18.516], [6.738, 4.742, 23.41], [5.81, 0.144, 21.561], [0.101, 8.372, 20.241], [9.694, 7.019, 22.629], [7.14, 7.732, 24.441], [5.865, 6.606, 23.49], [2.902, 9.116, 18.07], [9.808, 10.161, 22.375], [1.432, 3.541, 22.376], [1.908, 8.637, 24.33], [7.495, 4.492, 20.933], [5.554, 2.537, 16.958], [0.554, 6.912, 24.09], [1.651, 6.801, 22.391], [0.991, 3.927, 13.868], [5.341, 7.344, 20.441], [1.724, 3.086, 19.329], [1.82, 5.016, 24.399], [7.49, 9.145, 18.43], [9.668, 1.75, 20.894], [0.639, 2.015, 17.161], [3.13, 4.675, 18.774], [3.223, 7.947, 20.746], [8.647, 5.229, 22.631], [0.319, 5.121, 16.473], [0.149, 3.471, 20.583], [9.613, 4.794, 11.816], [8.251, 5.509, 19.349], [2.951, 5.162, 22.691], [0.44, 3.374, 24.07], [5.398, 9.467, 19.798], [8.31, 8.529, 23.036], [9.823, 1.409, 24.358], [9.919, 9.747, 15.966], [9.941, 5.319, 20.832], [4.367, 1.478, 20.936], [7.307, 10.322, 23.034], [1.461, 7.031, 20.388], [9.844, 5.2, 24.411], [9.391, 9.891, 18.08], [5.324, 8.377, 22.253], [7.32, 6.984, 21.95], [6.52, 0.19, 17.626], [3.869, 6.752, 23.751], [4.235, 0.01, 22.938], [9.24, 5.689, 14.437], [7.939, 9.867, 20.306], [9.862, 3.476, 16.892], [1.136, 0.578, 19.384], [9.603, 3.792, 18.823], [0.615, 10.259, 23.964], [4.388, 0.262, 16.074], [8.158, 1.985, 14.416], [0.429, 1.659, 12.864], [6.629, 2.174, 19.767], [1.046, 6.525, 13.123], [9.39, 6.628, 18.113], [4.101, 8.092, 12.817], [5.081, 5.283, 14.449], [4.552, 7.142, 16.993], [3.171, 1.47, 17.921], [9.399, 2.538, 10.536], [3.058, 3.978, 16.972], [7.846, 7.102, 14.112], [7.228, 4.489, 18.031], [4.283, 6.471, 18.607], [8.384, 3.197, 15.638], [10.154, 1.209, 11.384], [0.678, 7.86, 16.774], [10.471, 5.186, 13.279], [6.549, 5.609, 13.533], [9.364, 0.825, 14.997], [5.468, 6.043, 15.998], [6.178, 3.143, 18.415], [2.551, 1.925, 14.449]]}, "structure_after_r2SCAN": {"cell_angstrom": [10.5, 10.5, 30.0], "elements": "O O Si Si Si O O O Si O O Si O O Si O Si O Si Si O O O O O Si O Si O O O O Si O Si Si O O Si O O O O Si O O O O O O Si O O Si O O O O O O Si O Si O Si Si O O O Si Si O O O O O O O Hf O O Hf O Hf O Hf Hf O Hf O Hf Hf O O Hf O O O Hf O O O O O O Hf O O Hf O O Hf O O Hf O Hf O Hf O Hf Hf Hf O Hf O Hf O O O Hf O O O O O O O O O Hf O O Hf O Ge O O O O Po Ge Ge O O O Po O O O Ge O Ge O O O Ge O", "tags": "111000111001100110111010000111100000001000100111101011110011111010111000221111211121221112211211222122211221112111112111122122111212121122111112111111111111111111111111", "positions_angstrom": [[3.67, 0.183, 10.671], [8.808, 0.069, 11.48], [0.218, 6.507, 17.209], [5.177, 0.056, 7.224], [10.236, 8.836, 7.61], [8.065, 0.122, 8.923], [5.423, 8.721, 13.962], [2.222, 8.978, 9.693], [1.518, 1.811, 18.169], [1.141, 4.42, 8.004], [4.697, 5.555, 6.044], [3.623, 3.496, 10.748], [7.84, 9.0, 15.887], [2.021, 5.082, 5.639], [1.091, 3.98, 6.437], [0.345, 8.411, 11.501], [2.026, 8.843, 16.505], [6.965, 6.523, 7.187], [7.568, 10.416, 10.446], [5.97, 4.891, 10.051], [1.121, 6.635, 9.584], [5.476, 10.496, 8.787], [8.342, 6.905, 9.569], [4.266, 1.364, 6.825], [8.49, 2.088, 7.194], [3.159, 6.142, 6.169], [2.283, 10.496, 5.854], [4.98, 0.915, 10.048], [10.038, 8.59, 14.06], [2.844, 4.606, 9.883], [6.007, 6.492, 10.445], [9.384, 10.019, 6.814], [2.674, 8.983, 6.367], [4.204, 9.258, 6.945], [2.622, 1.268, 6.837], [8.585, 3.684, 6.851], [8.774, 4.814, 8.031], [2.877, 6.382, 7.756], [2.277, 0.102, 9.784], [6.706, 0.15, 6.618], [2.934, 7.616, 5.485], [1.292, 8.655, 7.199], [1.032, 0.627, 10.581], [8.154, 0.487, 7.345], [1.854, 2.555, 6.259], [6.899, 8.941, 10.589], [4.941, 4.321, 11.172], [1.323, 10.102, 15.816], [7.386, 4.198, 10.409], [9.471, 7.399, 7.417], [8.593, 3.617, 11.332], [7.084, 4.106, 6.26], [8.121, 7.281, 12.115], [1.668, 2.593, 13.181], [6.353, 0.938, 10.899], [8.143, 2.842, 12.681], [10.009, 3.853, 6.004], [5.543, 4.683, 8.407], [3.052, 7.742, 15.817], [2.198, 8.836, 13.332], [0.715, 8.136, 13.059], [4.742, 4.041, 19.252], [0.812, 8.199, 9.988], [2.164, 1.002, 8.397], [7.338, 7.398, 10.715], [2.068, 5.464, 8.82], [2.623, 2.928, 11.858], [4.328, 2.373, 9.769], [4.514, 3.721, 14.342], [8.352, 6.4, 8.05], [6.032, 5.204, 6.934], [10.206, 9.215, 9.191], [9.145, 3.46, 22.65], [1.639, 10.321, 22.032], [6.523, 2.126, 22.103], [3.801, 6.299, 13.326], [6.562, 1.135, 14.251], [2.242, 5.252, 20.458], [3.082, 8.721, 22.48], [5.409, 8.667, 17.04], [6.884, 7.312, 19.035], [6.106, 10.127, 15.422], [9.724, 8.805, 24.295], [5.611, 3.652, 21.2], [1.67, 1.726, 23.956], [2.851, 1.684, 22.294], [4.377, 10.513, 17.938], [4.76, 5.827, 21.372], [3.744, 2.504, 15.777], [3.899, 3.503, 22.446], [8.456, 1.542, 22.446], [9.871, 10.338, 19.936], [1.396, 6.252, 18.312], [6.58, 4.877, 23.191], [5.646, 0.29, 21.359], [-0.038, 8.486, 20.019], [9.536, 7.155, 22.409], [6.982, 7.868, 24.222], [5.707, 6.741, 23.27], [2.817, 9.228, 17.861], [9.65, 10.296, 22.155], [1.274, 3.677, 22.157], [1.751, 8.772, 24.11], [7.364, 4.632, 20.702], [5.455, 2.575, 16.825], [0.396, 7.047, 23.87], [1.493, 6.936, 22.172], [0.983, 3.954, 13.784], [5.211, 7.475, 20.241], [1.6, 3.188, 19.106], [1.662, 5.152, 24.18], [7.394, 9.221, 18.241], [9.561, 1.884, 20.688], [0.517, 2.136, 16.93], [3.016, 4.778, 18.575], [3.077, 8.06, 20.534], [8.489, 5.364, 22.411], [0.249, 5.216, 16.261], [0.033, 3.607, 20.369], [9.669, 4.791, 11.67], [8.129, 5.629, 19.128], [2.793, 5.297, 22.471], [0.282, 3.509, 23.851], [5.289, 9.577, 19.592], [8.152, 8.664, 22.816], [9.666, 1.544, 24.138], [9.81, 9.832, 15.813], [9.816, 5.463, 20.6], [4.19, 1.581, 20.698], [7.149, 10.458, 22.814], [1.309, 7.136, 20.177], [9.686, 5.335, 24.191], [9.282, 9.98, 17.868], [5.166, 8.512, 22.033], [7.152, 7.127, 21.724], [6.445, 0.26, 17.404], [3.712, 6.888, 23.532], [4.077, 0.145, 22.718], [9.147, 5.622, 14.273], [7.837, 9.971, 20.085], [9.743, 3.594, 16.69], [0.998, 0.676, 19.138], [9.49, 3.921, 18.604], [0.458, 10.394, 23.744], [4.306, 0.337, 15.886], [8.023, 2.054, 14.258], [0.346, 1.727, 12.781], [6.511, 2.268, 19.617], [1.009, 6.546, 13.079], [9.262, 6.725, 17.832], [4.0, 8.154, 12.684], [4.985, 5.334, 14.266], [4.442, 7.247, 16.792], [3.039, 1.558, 17.704], [9.387, 2.526, 10.403], [2.994, 4.069, 16.773], [7.774, 7.041, 14.083], [7.107, 4.587, 17.82], [4.162, 6.572, 18.396], [8.235, 3.259, 15.479], [10.111, 1.22, 11.313], [0.6, 7.96, 16.587], [10.45, 5.195, 13.181], [6.493, 5.609, 13.413], [9.201, 0.864, 14.798], [5.371, 6.163, 15.781], [6.082, 3.237, 18.261], [2.505, 1.89, 14.309]]}, "run_times": ["melt and quench of 2 cells with the learned potential PET-MAD, 64 runs (168 atoms): 3,401 to 5,595 s each on 4 vCPUs (AMD EPYC, Intel Xeon).", "r²SCAN relaxation, 128 runs (168 atoms): 415 to 2,333 s each on 16 vCPUs (AMD EPYC, Intel Xeon).", "HSE06 single point, 4 runs (168 atoms): 967 to 1,011 s each on 16 vCPUs (AMD EPYC)."]}